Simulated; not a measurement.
{"formula": "HfO2", "space_group": "Pca2_1", "property": "point defect", "of": {"defect": "B on Hf's site"}, "method": {"name": "r²SCAN supercell at one k-point, searched from several starting structures in PBEsol, relaxed in VASP, given its energies by single points in our DFT code, corrected for its size, and set against HSE06's band edges, with VASP's changes of energy in a larger supercell of 192 atoms", "program": "VASP 6.6.1 for the supercells' structures, with our DFT code for their energies, our DFT code for the band edges and the permittivity, and pydefect 0.10.1 for the correction", "known_error": "This sort of defect wasn't checked systematically, but donors' levels deeper than 0.1 eV were 0.4 eV from measured ones on average, and anion vacancies' 0.6 eV, and localised holes were up to 0.8 eV too deep; formation energies were 0.5 eV off for Schottky and Frenkel pairs, nearly all in halides, and a like calculation of neutral oxygen vacancies was 0.8 eV off; those tests had no larger supercell. All those tests but the oxygen vacancies' had VASP's energies for the supercells, and not our DFT code's. The cells weren't relaxed again in our DFT code, which would usually change the energies only slightly. A capture's relaxation and emission peak are more sensitive to that."}, "notes": ["Charges from +3 to −1 were calculated, in a supercell of 96 atoms whose images lie 10.5 Å apart. There, at one mean-value k-point, away from Γ, VASP relaxed 54 defect structures with PBEsol, and then, with r²SCAN, the best at each charge that the defect held. A relaxation stops, often at its first step in the second functional, once it is predicted to gain under 4 meV more in the first or 8 meV in the second, and that gain is counted. One that runs out of steps may have up to 50 meV left. The size correction (after Kumagai and Oba) uses a static permittivity of 19 to 24 by axis.", "The remaining notes are on the crystal's structure and ground state.", "The gap in r²SCAN is typically 20 to 30% too narrow, by our tests."], "caution": "Some of these results are doubtful; see the notes after them.", "values": {"host_band_gap_eV": 6.08, "stable_charges": [3, 2, 1, 0, -1], "transition_levels": [{"charges": "+3/+2", "above_valence_band_eV": 0.55, "below_conduction_band_eV": 5.53}, {"charges": "+2/+1", "above_valence_band_eV": 0.72, "below_conduction_band_eV": 5.36}, {"charges": "+1/0", "above_valence_band_eV": 1.07, "below_conduction_band_eV": 5.01}, {"charges": "0/-1", "above_valence_band_eV": 1.19, "below_conduction_band_eV": 4.89, "kind": "hole localised at the defect"}], "formation_energy_with_fermi_level_at_valence_band_top_eV": {"+3": 0.76, "+2": 1.31, "+1": 2.03, "0": 3.1, "-1": 4.3}, "formation_energy_with_fermi_level_in_mid_gap_eV": 1.25, "growth_for_these_energies": {"favours_the_defect": "most", "chemical_potentials_from_elements_at_0_K_eV": {"B": -4.84, "Hf": -9.14}, "in_equilibrium_with": ["O₂ gas at 1000 K and 1 bar", "solid HfB₂O₅ from the Materials Project"]}, "unpaired_electrons": {"+3": 0, "+2": 1, "+1": 0, "0": 1, "-1": 0}, "capture_of_a_carrier": {"charge_before": 0, "captures": "electron", "zero_phonon_line_eV": 4.89, "relaxation_energy_eV": 1.21, "mean_phonon_energy_meV": 57, "huang_rhys_factor": 21.5, "classical_barrier_to_nonradiative_capture_eV": 2.79, "emission_peak_if_radiative_eV": 3.68, "emission_width_at_300_K_eV": 0.69}}, "structure": {"cell": {"a": 5.247, "b": 5.031, "c": 5.06}, "sites": [["Hf", "4a", 0.0325, 0.233, 0], ["O", "4a", 0.133, 0.43, 0.3602], ["O", "4a", 0.2321, 0.9611, 0.7499]], "relaxed_in": "r²SCAN", "starting_structure": "a calculated one from the Materials Project"}, "ground_state": {"method": "r²SCAN", "program": "our DFT code", "energy_above_hull_meV_per_atom": 20, "magnetic_order": "none"}, "notes_on_the_results": {"notes": ["Aligned by the mean electrostatic potential, HSE06's valence-band top lies 0.71 eV below r²SCAN's, and its conduction-band bottom 0.47 eV above r²SCAN's, whose gap is 4.90 eV with the supercell's settings. These values leave out spin–orbit coupling, which narrows the ground state's gap by 0.05 eV. Unless it is said below, a deep level stays put while those edges move, so its depth changes by that edge's shift.", "The formation energies and levels are from single points in our DFT code with r²SCAN, at the same k-point, on the structures that VASP relaxed: the perfect cell's and the defect's at charges of +3, +2, +1, 0 and −1, and also as the trapped hole distorts it. The elements' energies are our DFT code's too, as the chemical potentials are. The structures, the spins, the orbitals that decide which states count, the changes in the larger supercell and the relaxation that follows a capture are VASP's. So are r²SCAN's own gap and band edges above, and the energy by which the perfect crystal traps a carrier, which therefore compares only roughly with the energies here.", "With r²SCAN, VASP also relaxed the states that are stable or nearly so in a larger supercell, of 192 atoms whose images lie 14.3 Å apart, and corrected them likewise. That changed their energies by +0.17 eV at +3, +0.05 eV at +2, +0.03 eV at +1, −0.11 eV at 0, −0.02 eV at 0 with the hole trapped and −0.01 eV at −1. The results include those changes, while the structures, the relaxation that follows a capture and any other state's energy are the first cell's. Counting from the valence-band top, the first cell alone gave (+3/+2) at 0.67 eV; (+2/+1) at 0.75 eV; (+1/0) at 1.12 eV; (0/−1) at 1.19 eV. A still larger cell might move (+3/+2) by up to as much again, either way.", "At the level (0/−1) the hole is localised on a single O (one with 3 Hf neighbours). Its energy is taken from the orbital that it empties, in the distorted cell with that orbital filled, since r²SCAN would spread it out, and moves with the valence-band top from r²SCAN to HSE06.", "At a charge of −1, it has 3 O at 1.37 to 1.41 Å, where Hf had 7 O at 2.03 to 2.24 Å (of which 4 O are now 3.05 to 3.49 Å away), and lies 1.3 Å off the site. At a charge of +1, it has 4 O at 1.48 to 1.54 Å, where Hf had 7 O at 2.03 to 2.24 Å (of which 3 O are now 2.41 to 3.21 Å away), and lies 1.0 Å off the site, and one O atom has moved 1.6 Å towards the defect's site, and two O have formed a bond of 1.49 Å. At a charge of +2, with one unpaired electron and 45% of the atoms' spin on one O, it has 4 O at 1.45 to 1.56 Å, where Hf had 7 O at 2.03 to 2.24 Å (of which 3 O are now 2.42 to 3.19 Å away), and lies 1.1 Å off the site, and one O atom has moved 1.6 Å towards the defect's site, and two O have formed a bond of 1.40 Å. At a charge of +3, it has 4 O at 1.41 to 1.72 Å, where Hf had 7 O at 2.03 to 2.24 Å (of which 3 O are now 2.46 to 2.79 Å away), and lies 1.1 Å off the site, and one O atom has moved 1.9 Å towards the defect's site, and two O have formed a bond of 1.42 Å. At a charge of 0 the defect has the localised hole. 64% of its orbital is on one O, with 17% on another O nearby. The first O's 3 bonds to Hf, of 2.06 to 2.12 Å, lengthen by between 0.05 and 0.17 Å.", "At a charge of 0 the defect can capture an electron from the conduction-band bottom, which frees 4.89 eV. The atoms then move, by 3.1 amu^½ Å in mass-weighted distance, and give 1.21 eV to phonons, so the emission peaks at 3.68 eV. Of that relaxation, 0.30 eV is the correction for the cell's size, mostly for the ions' polarisation beyond it. The motion and its forces are only those within the cell. By the forces that set off that motion, the phonons' mean energy is 57 meV, and so the Huang–Rhys factor is 21. That makes the band 0.62 eV wide at half its height in the cold, and 0.69 eV at 300 K. The two states' parabolas cross 2.8 eV up, which is the classical barrier to capture without light. Any error in HSE06's gap passes into these energies. Stiff modes rule the phonons' mean energy, so the Huang–Rhys factor is a lower bound. The electron is taken from its band's edge, though by this method it first traps itself in this crystal, by 0.36 eV, which would lower the zero-phonon line by as much. In our tests in GaN, this method's emission peaks were 0.15 to 0.9 eV too low.", "By this method a hole also traps itself in the perfect crystal, by 0.57 eV, so no more than the rest of its depth binds it to the defect.", "O₂ is taken as no richer than at 1000 K and 1 bar, and all else is at 0 K. With the Fermi level less than 1.79 eV below the conduction-band bottom its energy is below zero, so it would form until it had pushed the Fermi level back.", "The level (+3/+2) lies inside r²SCAN's own valence band, and would leave the gap if it moved with that edge to HSE06's. By this method, the last hole at a charge of +3 and +2 is bound hardly more deeply, if at all, than one that traps itself in the perfect crystal, which gains 0.57 eV with its self-interaction avoided. So it may belong or pass to the host, and those charges may not be stable. The charges +2 and 0 are stable by 0.09 eV at most, which is within this method's error, so they may not all be stable. This B has no valence electron left to give once the defect's charge is −1, so at +1 and +3 the further holes are on the host's atoms. Only the nearest neighbours are listed, so longer bonds may be left out. HSE06 often makes so wide a gap too narrow, by a few tenths of an eV or, in the widest, by over 2 eV, so levels may lie further from one edge or both than is given, and one just inside the true gap may be missed. The edges' error also passes into the formation energies of charged states, and of those with a shallow or localised carrier.", "The functionals r²SCAN and HSE06 agree that this defect can turn positive (a donor level) or negative (an acceptor level), but not on its charges: in r²SCAN it is stable at a charge of +3, +2, +1, 0 and −1; in HSE06 at +3, +1 and −1. A level counts here however deep it is, and needn't dope the crystal. Further charges may be stable in HSE06. No level has a value in two of them. These results aren't independent: the hybrid starts from r²SCAN's structures and spins and tries no other charge, and r²SCAN takes HSE06's band edges. The defect wasn't calculated in DD-RSH-CAM. The programs differ too, since r²SCAN's energies are our DFT code's and a hybrid's are VASP's, which can account for part of any disagreement. In r²SCAN, the two programs put this defect's levels up to 0.11 eV apart, or 1.9% of the gap.", "The remaining notes are on the crystal's structure and ground state.", "The crystal lies 20 meV per atom above another structure of this formula, a measured one (COD 1528988) in space group P2_1/c."]}, "run_times": {"this_property": ["Our DFT code, r²SCAN single point, 8 runs: from 13 s (12 atoms, 96 k-points) to 2.8 min (96 atoms, 1 k-point, charged cell) on 4 vCPUs, summing to 12 min.", "Our DFT code, HSE06 single point with band energies (12 atoms, 36 k-points, bands at 10 k-points): 60 s on 16 vCPUs (AMD EPYC).", "Our DFT code, r²SCAN single point with band energies, 2 runs (12 atoms, 128 k-points): 17 s (bands at 4 k-points) and 42 s (bands at 18 k-points) on 4 vCPUs.", "Our DFT code, r²SCAN DFPT Γ-point phonons, permittivity and Born charges with their ground state (12 atoms, 96 k-points, further k-points of its own for the field's response): 32 s on 16 vCPUs (AMD EPYC).", "pydefect, finite-size charge corrections, 72 runs: 1 to 9 s each on 4 vCPUs, summing to 2.8 min.", "Its runs, timed or not, include those on the perfect crystal, and any on an element, but not those behind its hull of competing phases."]}}